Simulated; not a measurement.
{"formula": "NaPr2(SO4)2F3", "space_group": "C2/c", "property": "dielectric response", "method": {"name": "r²SCAN perturbation theory, at 0 K", "program": "our DFT code", "known_error": "In our tests against measurements, in r²SCAN, electronic permittivities of main-group and closed-shell compounds were typically 4% too high (65 crystals), and static ones under 20 were 4% off (85, mostly measured at room temperature); in oxides with 4f in the core, three electronic ones were within 7% and four static ones under 30 were 1 to 22% off."}, "notes": ["The indices and the reflectance, at normal incidence, hold well below the gap and above the vibrations, and the polarisability is by Clausius and Mossotti's relation. A single permittivity is a mean over directions, and the single index and the reflectance follow from the mean electronic permittivity. The principal indices are listed lowest first, and the birefringence is their spread.", "Tensors have x along a and y in the plane of a and b, and a Born tensor is that of the atom at its site's listed position, with a row for each direction of the field. An element's sites are numbered in the structure's order.", "The listed frequencies are harmonic, at Γ and transverse, with each degenerate set given once. Stability away from Γ wasn't calculated.", "The remaining notes are on the crystal's structure and ground state.", "Pr is calculated as trivalent, with its 4f electrons held in the core, so their moment and levels are left out. Its PAW file is pslibrary's, regenerated with an added f projector that was set by agreement with VASP.", "Pr's filled 4f level can really lie above the anions' bands, and narrow the gap greatly.", "The gap in r²SCAN is usually too narrow, unless a real 4f level lies inside it."], "structure": {"cell": {"a": 15.656, "b": 6.93, "c": 8.241, "beta": 115.71}, "sites": [["Na", "4e", 0, 0.1223, 0.25], ["Pr", "8f", 0.1197, 0.4086, 0.962], ["S", "8f", 0.1786, 0.0853, 0.6619], ["O", "8f", 0.1197, 0.0901, 0.1139], ["O", "8f", 0.1308, 0.2357, 0.5263], ["O", "8f", 0.1943, 0.1504, 0.8451], ["O", "8f", 0.2249, 0.4527, 0.3208], ["F", "4e", 0, 0.7886, 0.25], ["F", "8f", 0.0446, 0.4436, 0.1602]], "relaxed_in": "r²SCAN", "starting_structure": "a calculated one from the Materials Project"}, "values": {"static_permittivity": 9.28, "electronic_permittivity": 2.76, "ionic_permittivity": 6.51, "refractive_index": 1.66, "principal_refractive_indices": [1.644, 1.665, 1.679], "birefringence": 0.035, "reflectance_below_the_gap": 0.062, "electronic_polarisability_Å3_per_formula_unit": 17.8, "static_permittivity_tensor": [[9.92, 0, 0.34], [0, 7.88, 0], [0.34, 0, 10.0]], "electronic_permittivity_tensor": [[2.71, 0, 0.03], [0, 2.77, 0], [0.03, 0, 2.81]], "born_charges_e": [{"site": "Na", "mean": 1.18, "tensor": [[1.26, 0, 0.06], [0, 1.12, 0], [0.08, 0, 1.16]]}, {"site": "Pr", "mean": 4.15, "tensor": [[4.12, -0.13, 0.09], [-0.12, 4.04, -0.09], [0.01, 0.24, 4.28]]}, {"site": "S", "mean": 3.7, "tensor": [[3.34, -0.06, 0.05], [-0.03, 3.94, 0.01], [0.19, 0.24, 3.84]]}, {"site": "O1", "mean": -1.57, "tensor": [[-1.2, 0.39, -0.11], [0.47, -2.36, 0.51], [-0.17, 0.58, -1.16]]}, {"site": "O2", "mean": -1.59, "tensor": [[-0.92, 0.19, -0.18], [0.18, -2.24, 0.78], [-0.2, 0.76, -1.61]]}, {"site": "O3", "mean": -1.66, "tensor": [[-1.38, 0.35, 0.35], [0.36, -1.34, -0.52], [0.25, -0.51, -2.28]]}, {"site": "O4", "mean": -1.58, "tensor": [[-2.29, 0.35, -0.05], [0.46, -1.09, -0.09], [0.03, -0.12, -1.37]]}, {"site": "F1", "mean": -1.3, "tensor": [[-1.29, 0, -0.59], [0, -1.16, 0], [-0.5, 0, -1.45]]}, {"site": "F2", "mean": -1.39, "tensor": [[-1.66, 0.22, 0.12], [0.19, -0.93, -0.19], [0.09, -0.19, -1.56]]}], "infrared_active_frequencies_cm-1": [91, 106, 114, 121, 134, 136, 139, 156, 156, 163, 172, 175, 186, 193, 193, 197, 204, 214, 219, 236, 245, 257, 274, 310, 336, 353, 420, 435, 443, 483, 485, 583, 602, 607, 610, 653, 659, 1011, 1014, 1069, 1082, 1138, 1139, 1153, 1177], "permittivity_that_each_adds": [0.19, 0.08, 0.0, 0.43, 0.37, 0.07, 1.07, 0.34, 0.25, 0.26, 0.89, 0.02, 0.0, 0.01, 0.17, 0.1, 0.26, 0.01, 0.29, 0.23, 0.09, 0.25, 0.16, 0.18, 0.05, 0.24, 0.0, 0.0, 0.0, 0.0, 0.0, 0.03, 0.04, 0.0, 0.0, 0.03, 0.0, 0.01, 0.0, 0.12, 0.01, 0.01, 0.06, 0.07, 0.09], "other_optical_frequencies_cm-1": [61, 88, 89, 101, 115, 116, 127, 133, 135, 148, 149, 156, 168, 172, 177, 186, 195, 198, 201, 209, 223, 228, 234, 237, 293, 330, 334, 348, 386, 425, 433, 446, 472, 492, 585, 602, 607, 622, 655, 658, 1015, 1018, 1070, 1131, 1132, 1146, 1152, 1165], "highest_polar_longitudinal_frequency_cm-1": 1240}, "ground_state": {"method": "r²SCAN", "program": "our DFT code", "energy_above_hull_meV_per_atom": 0, "magnetic_order_without_4f_moments": "none"}, "notes_on_the_results": {"notes": ["Of the 6.51 that the ions add to the mean permittivity, 1.07 comes from the vibration at 139 cm⁻¹ (kinetic energy 40% Pr, 24% F, 19% O and 12% Na) and 0.89 from that at 172 cm⁻¹ (38% Na, 36% O and 14% Pr). The lowest vibration that adds 0.1 or more is at 91 cm⁻¹ (48% Pr, 26% O and 18% F), and adds 0.19. The polar vibrations' mean frequency, weighted by what each adds and taken over inverse squares, is 165 cm⁻¹.", "The lowest optical vibration's kinetic energy is 58% O and 29% Pr, and the highest one's 56% O and 43% S.", "The structure's symmetry forbids piezoelectricity."]}, "run_times": {"this_property": ["Our DFT code, r²SCAN DFPT Γ-point phonons, permittivity and Born charges with their ground state (32 atoms, 30 k-points): 21 min on 16 vCPUs (Intel Xeon)."]}}